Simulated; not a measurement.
{"formula": "Ag3AuSe3", "space_group": "P-1", "property": "orbital make-up of the electronic states", "method": {"name": "r²SCAN, with Löwdin's projections of the states", "program": "our DFT code", "known_error": "In our tests on 61 crystals, our DFT code and VASP agreed within 0.05 eV on a centre and 1 point on a share nine times in ten, but another choice of orbitals often changes a share by 10 to 60% of itself, and typically moves a centre by 0.1 eV, or by 0.3 for an early metal's d and 0.7 for a metal's p."}, "notes": ["Our DFT code projects the states on free atoms' orbitals, made orthogonal by Löwdin's method, and our own script averages over energy, so counts and shares are approximate.", "A shell's centre is the mean energy of the middle 80% of its filled states, over all its element's atoms, and its marks are the means around their 10% and 90% points. Its count includes its share of the bonds, so a formally empty shell has one too.", "Energies are from the Fermi level, and states are counted down to −12 eV, or −17 for Se 4p. A shell may have gaps between its marks, so its centre is a mean and needn't be a level. Weight in a distant band can pull a mark far out, and the centre too.", "Densities of states are of both spins, and are converged to about 5%, except beside narrow peaks and in dips. Those at the Fermi level are averaged over about 0.1 eV, so beside a steep edge they take in its tail.", "The rest of the states lies in shells that aren't named, such as most elements' outer s, or in no orbital, as between the atoms. Most metals' empty p shells aren't projected on, so their neighbours' counts and shares take in part of that weight.", "These states are calculated without spin–orbit coupling, which would split Au 5d and Se 4p."], "structure": {"cell": {"a": 4.626, "b": 7.144, "c": 10.171, "alpha": 85.44, "beta": 78.77, "gamma": 74.7}, "sites": [["Ag", "2i", 0.2246, 0.2262, 0.4895], ["Ag", "2i", 0.2262, 0.4992, 0.7737], ["Ag", "2i", 0.2582, 0.6448, 0.0729], ["Au", "2i", 0.3032, 0.0755, 0.8447], ["Se", "2i", 0.2085, 0.5458, 0.3527], ["Se", "2i", 0.2519, 0.9258, 0.6458], ["Se", "2i", 0.2638, 0.2351, 0.0568]], "relaxed_in": "r²SCAN", "starting_structure": "a calculated one from the Alexandria database"}, "values": {"filled_shells": {"Ag 4d": {"electrons_per_atom": 9.7, "centre_eV": -4.16, "lower_mark_eV": -5.4, "upper_mark_eV": -2.7}, "Au 5d": {"electrons_per_atom": 9.5, "centre_eV": -3.82, "lower_mark_eV": -5.5, "upper_mark_eV": -2.2}, "Se 4p": {"electrons_per_atom": 4.6, "centre_eV": -3.05, "lower_mark_eV": -5.8, "upper_mark_eV": -0.7}}, "states_at_the_fermi_level_per_eV_per_atom": 0.44, "mean_states_per_eV_per_atom_in_ranges_from_the_fermi_level": {"−1.5 to 0 eV": 0.55, "−0.3 to 0 eV": 0.35, "0 to 0.3 eV": 0.4, "0 to 1.5 eV": 0.19}, "shares_at_the_fermi_level_percent": {"Se 4p": 67, "Ag 4d": 14, "Au 5d": 10, "the rest": 9}, "states_at_the_fermi_level_per_eV_per_atom_of_its_element": {"Ag 4d": 0.14, "Au 5d": 0.3, "Se 4p": 0.68}}, "ground_state": {"method": "r²SCAN", "program": "our DFT code", "energy_above_hull_meV_per_atom": 93, "magnetic_order": "none"}, "notes_on_the_results": {"notes": ["Within 1.5 eV of the Fermi level the density of states, per eV and atom and averaged over about 0.1 eV, is highest (0.80) at −0.95 eV. Unaveraged, it is under 0.002, as in a gap or a very light band, from about +1.02 to +1.37 eV."]}, "run_times": {"this_property": ["Our DFT code, r²SCAN single point with density of states (14 atoms, 160 k-points, 1,050-point k-mesh for the density of states): 3.5 min on 16 vCPUs (Intel Xeon)."]}}